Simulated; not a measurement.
{"formula": "LiInCl2", "space_group": "Ima2", "property": "effective masses", "method": {"name": "r²SCAN+rVV10 without spin–orbit coupling or phonons, as the bare bands' conductivity masses, averaged over each edge's carriers at 300 K", "program": "The DFT code and BoltzTraP2 26.3.1", "known_error": "In our tests against HSE06 with spin–orbit coupling, r²SCAN's mean masses were 8% off for the electrons of 12 semiconductors and 13% off for the holes of nine, which were mostly too light."}, "notes": ["A carrier's mass is the harmonic mean over directions.", "The distance to the next band is the least at one k-point, among the states within 0.1 eV of the edge.", "Spin–orbit coupling on its heavy atoms can change the masses markedly.", "Coordinates of k are in the reciprocal axes of the conventional cell.", "The remaining notes are on the crystal's structure and ground state.", "The gap of a halide in r²SCAN+rVV10 is typically 25 to 35% too narrow, by our tests."], "structure": {"cell": {"a": 6.943, "b": 9.274, "c": 6.223}, "sites": [["Li", "4b", 0.25, 0.1355, 0], ["In", "4b", 0.25, 0.6484, 0.0523], ["Cl", "4a", 0, 0, 0.8471], ["Cl", "4b", 0.25, 0.1284, 0.3702]], "relaxed_in": "r²SCAN+rVV10", "starting_structure": "a calculated one from the Alexandria database"}, "values": {"electron_mass_mₑ": 1.1, "electron_masses_by_direction_mₑ": {"along c": 0.84, "along a": 1.1, "along b": 1.4}, "electron_density_of_states_mass_mₑ": 1.1, "effective_density_of_conduction_states_at_300_K_per_cm3": 2.8e+19, "conduction_bottom_at": "zone-boundary point k = (0, 1, 0)", "distance_to_the_next_conduction_band_eV": 1.38, "hole_mass_mₑ": 0.89, "hole_masses_by_direction_mₑ": {"along c": 0.43, "along a": 1.7, "along b": 2.2}, "hole_density_of_states_mass_mₑ": 1.8, "effective_density_of_valence_states_at_300_K_per_cm3": 5.9e+19, "valence_top_at": "near k = (0.68, 0, 0)", "distance_to_the_next_valence_band_eV": 1.05}, "ground_state": {"method": "r²SCAN+rVV10", "program": "dft", "energy_above_hull_meV_per_atom": 34, "magnetic_order": "none"}, "notes_on_the_results": {"notes": ["The remaining notes are on the crystal's structure and ground state.", "The crystal's relaxation began in space group Pna2_1 with 16 atoms in the primitive cell, and ended within 0.03 Å of the higher symmetry of space group Ima2."]}, "run_times": {"this_property": ["r²SCAN+rVV10 single point with band energies, 3 runs (8 atoms, 48 k-points): from 8 s (bands at 1 k-point) to 13 s (bands at 26 k-points) on 4 vCPUs (Intel Xeon), summing to 34 s.", "r²SCAN+rVV10 single point with band energies, 4 runs (8 atoms, 48 k-points): from 7 s (bands at 183 k-points) to 24 s (bands at 320 k-points) on 16 vCPUs, summing to 50 s.", "BoltzTraP2, band interpolation and Boltzmann transport (8 atoms, 2 bands, 487 irreducible k-points): 17 s on 4 vCPUs (Intel Xeon).", "Together these used 17 vCPU-minutes."]}}